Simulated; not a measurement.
{"subject": "Segregation of Al in place of Ti to the (011) twin boundary of TiSi2 (C54)", "series": ["Guests in place of Ti at the (011) twin boundary of TiSi2 (C54), in which the guest changes", "Al in place of Ti at the grain boundaries of TiSi2 (C54), in which the boundary changes"], "method": "Plane-wave PAW r²SCAN, at a cutoff of 360 eV, with no spin–orbit coupling, zero-point energy or entropy. The periodic cell has 192 sites and one guest for every 1.13 nm² of the boundary, 11.2 Å from its images. Its size is fixed, and its second boundary, whose atoms are held, is 12.0 Å away. The learned potential PET-MAD proposed forms at the boundary from 24 starts. r²SCAN relaxed 2 of those forms, mostly the likeliest to be lowest. The perfect crystal, in a cell of 96 sites, was searched likewise. Throughout, the perfect crystal included, the guest replaces one Ti atom. It may prefer another sort of site, which isn't compared here. A guest beside a vacancy wasn't tried, and a large one may lie lower there. Relaxations ran to 0.015 eV/Å, looser than the program's default, on 4 k-points with a Gaussian smearing of 0.25 eV. Each energy is a single point on 22 k-points, at a smearing of 0.15 eV, with a search for lower electronic states, extrapolated to no smearing. In those the program solves a few k-points and interpolates to the rest, which isn't its default, and the search's trials take a coarser mesh. The other cells' meshes are about as dense. The other methods are such single points on r²SCAN's lowest structures, scaled to their own volume of TiSi2: PBEsol (330 eV, lengths × 0.996) and RPBE (330 eV, lengths × 1.0114). Neighbours are an element's atoms up to 1.25 times as far as its nearest. A segregation energy is a form's energy less that of the guest's lowest form in the perfect crystal, so a negative one means that the boundary binds it. Whether the guest would dissolve or precipitate isn't tested.", "known_errors": "In our tests on 6 cases in conducting compounds, twice the area moved the lowest segregation energy by 0.03 eV on average (3% of the mean size, and at most 0.05 eV), and the change in the work of separation by 0.02 eV on average (2% of the mean size, and at most 0.03 eV). Harder searches on other potentials found a form over 0.05 eV lower, in the bulk or at the boundary, in 1 of 20 random cases, and on the faces in 1 of 20. The wider cells were of NiAl, RuAl and TiN, the searches were in those, ZrN and TaN, and neither had a silicide or an antisite.", "lab_check": "Too few measurements could be compared to pass or fail our segregation energies in conducting compounds. Against the only one, a loosely measured free energy in NiAl, r²SCAN bound the guest too strongly, by 438% of the measured size.", "clean_boundary": {"method": "r²SCAN", "crystal": "C54", "disorientation_deg": 88.03, "energy_J_m2": 0.273, "excess_volume_A": 0.12, "work_of_separation_J_m2": 3.71, "roomiest_hole_radius_A": 2.19, "roomiest_hole_radius_in_the_bulk_A": 1.74, "repeat_in_coincidence_cells": 1, "found_by": "A search of 1,394 trials on interatomic potentials, ranked by the learned PET-MAD, varied the grains' slide, the boundary's number of atoms and its repeat, at the crystal's composition. r²SCAN relaxed the lowest candidates, and this is the lowest of those that ended soundly, or the simplest that ties with it."}, "in_the_perfect_crystal": [{"form": "in place of Ti", "r²SCAN": {"site_without_the_guest": {"neighbours": "10 Si at a mean 2.67 Å and 4 Ti at a mean 3.19 Å", "Voronoi_volume_A3": 14.0}, "guest_to_neighbours_A": {"Si": [2.6, 2.6, 2.6, 2.6, 2.83, 2.83, 2.83, 2.83, 2.88, 2.89], "Ti": [3.18, 3.18, 3.18, 3.19]}, "guest_Voronoi_volume_A3": 15.1, "largest_move_of_the_host_A": 0.11, "guest_Bader_charge_e": 1.82}}], "at_the_boundary": [{"form": "in place of Ti, on the plane (the roomiest site)", "such_places_per_nm2": 7.07, "r²SCAN": {"site_without_the_guest": {"neighbours": "10 Si at a mean 2.71 Å and 4 Ti at a mean 3.23 Å", "Voronoi_volume_A3": 15.1}, "guest_to_neighbours_A": {"Si": [2.7, 2.7, 2.72, 2.72, 2.79, 2.79, 2.81, 2.81, 2.87, 2.87], "Ti": [2.99, 3.24, 3.24, 3.48]}, "guest_Voronoi_volume_A3": 16.1, "largest_move_of_the_host_A": 0.13, "guest_Bader_charge_e": 1.64, "segregation_energy_eV": -0.52}}, {"form": "in place of Ti, 3.0 Å from the plane (the tightest site)", "such_places_per_nm2": 14.13, "r²SCAN": {"site_without_the_guest": {"neighbours": "10 Si at a mean 2.66 Å and 4 Ti at a mean 3.21 Å", "Voronoi_volume_A3": 13.9}, "guest_to_neighbours_A": {"Si": [2.56, 2.56, 2.57, 2.61, 2.73, 2.79, 2.8, 2.84, 2.86, 2.91], "Ti": [3.04, 3.18, 3.25, 3.32]}, "guest_Voronoi_volume_A3": 14.7, "largest_move_of_the_host_A": 0.12, "guest_Bader_charge_e": 1.91, "segregation_energy_eV": 0.1}}], "lowest_form": {"segregation_energy_eV": {"r²SCAN": -0.52, "PBEsol": -0.53, "RPBE": -0.49}, "agreement": "The methods agree on the sign. In r²SCAN, PBEsol and RPBE the boundary binds the guest. They span 0.04 eV, or 8% of the largest."}, "cohesion": {"method": "The cell is parted at the weakest cut that was found for the clean boundary (others may be as weak) by 13 Å of vacuum, with a dipole correction, and relaxed. The change in the work of separation is the guest's energy on the faces less that in its lowest form at the boundary (Rice and Wang's measure), so a positive one strengthens it and a negative one embrittles it. This is ideal brittle parting, with no plasticity, and it matters only as far as the guest gathers there. r²SCAN relaxed 3 of the potential's forms on the faces.", "lab_check": "Too few measurements could be compared to pass or fail our changes to cohesion in conducting compounds. r²SCAN had the right sign for 0 of 2 guests that mechanical tests find to strengthen NiAl's boundaries, or for 2 of 2 with the guest left where the cut finds it. No other compound was checked.", "doubts": ["Some of these results are doubtful; see the notes after them."], "with_the_guest_in_its_lowest_form_on_or_just_under_either_face": {"form": "in place of Ti, 1.4 Å beneath the outermost plane of a face, though open to the vacuum", "r²SCAN": {"site_without_the_guest": {"neighbours": "6 Si at a mean 2.63 Å and 3 Ti at a mean 3.21 Å"}, "guest_to_neighbours_A": {"Si": [2.57, 2.67, 2.67, 2.68, 2.7, 2.74], "Ti": [3.04, 3.08, 3.39]}, "largest_move_of_the_host_A": 0.17, "guest_Bader_charge_e": 1.26, "change_in_work_function_eV": 0.05, "segregation_energy_eV": -2.47}, "change_in_work_of_separation_eV_per_guest": {"r²SCAN": -1.95, "PBEsol": -1.94, "RPBE": -1.82}, "at_this_coverage": {"r²SCAN": {"J_m2": -0.28, "percent_of_the_clean_work": -7.4}}, "agreement": "The methods agree on the sign. In r²SCAN, PBEsol and RPBE it lowers the work of separation of the boundary. They span 0.13 eV, or 7% of the largest."}, "with_the_guest_left_where_that_cut_finds_it": {"form": "in place of Ti, 1.4 Å beneath the outermost plane of a face, though open to the vacuum", "r²SCAN": {"site_without_the_guest": {"neighbours": "6 Si at a mean 2.63 Å and 3 Ti at a mean 3.21 Å"}, "guest_to_neighbours_A": {"Si": [2.57, 2.66, 2.67, 2.68, 2.71, 2.74], "Ti": [3.04, 3.08, 3.38]}, "largest_move_of_the_host_A": 0.19, "guest_Bader_charge_e": 1.26, "change_in_work_function_eV": 0.05, "segregation_energy_eV": -2.47}, "change_in_work_of_separation_eV_per_guest": {"r²SCAN": -1.95, "PBEsol": -1.93, "RPBE": -1.82}, "at_this_coverage": {"r²SCAN": {"J_m2": -0.28, "percent_of_the_clean_work": -7.4}}, "agreement": "The methods agree on the sign. In r²SCAN, PBEsol and RPBE it lowers the work of this parting, which isn't the easiest. They span 0.13 eV, or 7% of the largest."}, "notes_on_the_results": {"doubts": ["Relaxed again without the guest, the host of the lowest form on the faces ends in another form, 0.14 eV below the clean parted cell in r²SCAN. The guest's energies there count from that host. If it takes that form only once the guest has gone, they're too high by as much.", "Relaxed again without the guest, the host of the form that the cut leaves ends in another form, 0.18 eV below the clean parted cell in r²SCAN. The guest's energies there count from that host. If it takes that form only once the guest has gone, they're too high by as much."]}}, "structure": {"about": "The lowest form at the boundary, relaxed in r²SCAN, in Å, from the guest outwards. The boundary is normal to z.", "cell": [[9.558, 5.923, 0.0], [-9.558, 5.923, 0.0], [0.0, 0.0, 23.911]], "atoms": "Al 0.00 0.00 0.00; Si 0.07 -1.71 2.08; Si 0.07 -1.71 -2.08; Si 1.25 1.31 2.02; Si 1.25 1.31 -2.03; Si -2.43 -0.68 1.18; Si -2.44 -0.68 -1.18; Si -1.06 2.33 1.15; Si -1.06 2.33 -1.15; Si 2.52 -0.73 1.16; Si 2.52 -0.73 -1.16; Ti 1.29 -2.70 0.00; Ti -1.11 0.39 3.01; Ti -1.12 0.39 -3.02; Ti 1.28 3.24 0.00; Si -1.13 -3.65 1.15; Si -1.13 -3.65 -1.15; Si 1.26 -0.52 3.97; Si 1.26 -0.52 -3.97; Si -3.52 1.35 -2.00; Si -3.52 1.35 2.00; Ti -3.47 -2.70 0.00; Si 3.66 2.29 -1.15; Si 3.66 2.29 1.15; Ti -2.33 -2.56 3.03; Ti -2.33 -2.56 -3.03; Ti 2.44 -2.56 3.04; Si 0.07 2.45 3.97; Ti 2.44 -2.56 -3.04; Si 0.07 2.45 -3.97; Ti -3.47 3.20 0.00; Ti -4.74 0.29 0.00; Si 0.07 4.30 2.02; Si 0.07 4.30 -2.02; Ti 3.66 0.41 3.02; Ti 3.66 0.41 -3.02; Ti 4.81 0.27 0.00; Ti -2.33 3.36 3.03; Ti -2.33 3.36 -3.03; Ti 2.44 3.36 3.03; Ti 2.44 3.36 -3.03; Si 1.27 -4.60 1.99; Si 1.26 -4.60 -1.99; Si 3.65 -3.63 -1.15; Si 3.65 -3.63 1.15; Si 0.08 -3.50 3.99; Si 0.08 -3.50 -3.99; Si -3.53 -0.53 3.98; Si -3.53 -0.53 -3.98; Si -1.12 -1.54 5.03; Si -1.12 -1.54 -5.03; Si -4.73 -1.64 2.00; Si -4.73 -1.64 -2.00; Si 4.85 -1.64 2.00; Si 4.85 -1.64 -2.00; Ti 0.03 -5.67 0.00; Si -2.32 1.42 5.02; Si -2.32 1.42 -5.02; Si 2.45 1.43 5.02; Si 2.45 1.42 -5.03; Ti 0.07 0.50 5.97; Ti 0.07 0.50 -5.97; Si 3.65 -1.54 5.03; Si 3.65 -1.54 -5.03; Si 6.05 1.32 2.00; Si 6.05 1.32 -2.00; Ti 1.26 -2.46 5.98; Ti 1.26 -2.46 -5.99; Si -4.71 2.43 3.99; Si -4.71 2.43 -3.99; Ti -5.90 0.41 3.03; Ti -5.90 0.41 -3.03; Si 4.85 2.44 3.98; Si 4.85 2.44 -3.98; Si -1.13 4.38 5.03; Si -1.13 4.38 -5.03; Ti 1.26 3.47 5.98; Ti 1.26 3.47 -5.98; Si -7.11 -0.68 1.15; Si -7.11 -0.68 -1.16; Si 6.03 -0.52 3.98; Si 6.03 -0.52 -3.98; Si -2.33 -0.42 6.93; Si -2.33 -0.42 -6.94; Ti -3.52 -2.46 5.97; Si 7.23 -0.68 1.15; Si 7.23 -0.68 -1.15; Ti -3.52 -2.46 -5.98; Si 2.45 -0.42 6.93; Si 2.45 -0.42 -6.93; Si -1.12 2.54 6.93; Si -1.12 2.54 -6.93; Ti -4.71 0.50 5.98; Ti -4.71 0.50 -5.98; Ti 4.84 0.50 5.98; Ti 4.84 0.50 -5.98; Ti -3.52 3.46 5.97; Ti -3.52 3.46 -5.98; Si -1.12 -3.38 6.94; Si -1.13 -3.38 -6.94; Si -5.90 -1.54 5.03; Si -5.91 -1.54 -5.03; Ti 0.07 -5.42 -5.98; Ti 0.07 -5.42 5.98; Si 0.07 -1.43 7.97; Si 0.07 -1.43 -7.98; Si 1.25 1.53 7.97; Si 1.25 1.53 -7.98; Si 3.66 2.55 6.93; Si 3.66 2.55 -6.94; Si 3.66 -3.38 6.93; Si 3.66 -3.38 -6.94; Si -7.10 1.42 5.03; Si -7.10 1.42 -5.03; Si -3.53 1.53 7.97; Si -3.53 1.53 -7.98; Si 7.23 1.42 5.03; Si 7.23 1.42 -5.03; Ti 8.44 0.41 3.03; Ti 8.44 0.41 -3.04; Ti -1.11 0.60 8.93; Ti -1.11 0.60 -8.93; Si 0.07 4.49 7.98; Si 0.07 4.49 -7.98; Si 1.26 -4.39 7.98; Si 1.25 -4.40 -7.98; Si -8.30 -0.52 3.99; Si -8.30 -0.52 -3.99; Si -4.70 -1.43 7.98; Si -4.70 -1.43 -7.98; Si 4.86 -1.43 7.97; Si 4.85 -1.43 -7.98; Ti -2.34 -2.36 8.93; Ti -2.34 -2.36 -8.93; Ti 2.44 -2.37 8.93; Ti 2.44 -2.36 -8.93; Ti 3.66 0.60 8.92; Ti 3.66 0.60 -8.93; Ti -2.34 3.56 8.93; Ti -2.34 3.56 -8.93; Ti 2.44 3.56 8.93; Ti 2.44 3.56 -8.93; Si -7.11 -0.42 6.94; Si -7.10 -0.42 -6.94; Si 7.23 -0.42 6.93; Si 7.23 -0.42 -6.94; Si 1.27 -0.33 9.96; Si 1.27 -0.33 -9.96; Si 6.03 1.53 7.97; Si 6.03 1.53 -7.98; Si 0.06 2.63 9.96; Si 0.06 2.63 -9.96; Si 0.06 -3.29 9.96; Si 0.06 -3.29 -9.96; Si -3.51 -0.33 9.96; Si -3.51 -0.33 -9.96; Ti -5.89 0.60 8.93; Ti -5.89 0.60 -8.93; Si -1.11 -1.29 10.80; Si -1.11 -1.29 -10.80; Si -2.34 1.67 10.80; Si -2.34 1.67 -10.80; Si 2.44 1.67 10.80; Si 2.44 1.67 -10.80; Si -4.72 2.63 9.96; Si -4.72 2.63 -9.96; Si 4.84 2.63 9.96; Si 4.84 2.63 -9.96; Si 3.66 -1.29 10.80; Si 3.66 -1.29 -10.80; Si 6.05 -0.33 9.96; Si 6.05 -0.33 -9.96; Si -1.11 4.64 10.80; Si -1.11 4.64 -10.80; Si -2.34 -4.25 10.80; Si -2.34 -4.25 -10.80; Si 2.44 -4.25 10.80; Si 2.44 -4.25 -10.80; Ti 0.03 0.74 11.95; Ti 1.30 -2.23 11.95; Ti 8.44 0.60 8.92; Ti 8.44 0.60 -8.93; Si -5.89 -1.29 10.80; Si -5.89 -1.29 -10.80; Ti 1.30 3.70 11.95; Ti -3.48 -2.23 11.95; Ti -4.75 0.73 11.95; Ti 4.81 0.74 11.95; Si -8.29 -0.33 9.96; Si -8.29 -0.33 -9.96; Ti -3.48 3.70 11.95; Ti 0.03 -5.19 11.95"}, "run_times": ["relaxations with the learned potential PET-MAD, which propose the guest's sites, 3 runs (96 to 192 atoms): 51 to 231 s each on 16 vCPUs (AMD EPYC, Intel Xeon).", "r²SCAN relaxation, 13 runs (96 to 192 atoms): 70 to 1,022 s each on 8 vCPUs (AMD EPYC).", "r²SCAN single point, with a search for lower electronic states, in the DFT code, 2 runs (96 atoms): 284 to 335 s each on 8 vCPUs (AMD EPYC).", "PBEsol stresses of the perfect crystal, for its lattice, in the DFT code (6 atoms): 76 s on 16 vCPUs (AMD EPYC).", "PBEsol single point, with a search for lower electronic states, in the DFT code, 2 runs (96 atoms): 154 to 220 s each on 8 vCPUs (AMD EPYC).", "RPBE stresses of the perfect crystal, for its lattice, in the DFT code (6 atoms): 59 s on 16 vCPUs (AMD EPYC).", "RPBE single point, with a search for lower electronic states, in the DFT code, 2 runs (96 atoms): 143 to 164 s each on 8 vCPUs (AMD EPYC, Intel Xeon).", "r²SCAN single point, with a search for lower electronic states, in the DFT code, 3 runs (192 atoms): 32 to 61 s each on one H100.", "r²SCAN single point, with a search for lower electronic states, in the DFT code, 5 runs (192 atoms): 31 to 49 s each on one H200.", "PBEsol single point, with a search for lower electronic states, in the DFT code, 6 runs (192 atoms): 20 to 46 s each on one H200.", "PBEsol single point, with a search for lower electronic states, in the DFT code (192 atoms): 21 s on one H100.", "RPBE single point, with a search for lower electronic states, in the DFT code, 6 runs (192 atoms): 19 to 31 s each on one H200.", "RPBE single point, with a search for lower electronic states, in the DFT code (192 atoms): 26 s on one H100."]}